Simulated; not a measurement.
{"formula": "C14H32I4P2Se2", "space_group": "P-1", "property": "electric field gradients and quadrupole couplings", "method": {"name": "r²SCAN+rVV10", "program": "dft", "known_error": "In our tests on 74 crystals, 83 quadrupole couplings of various elements lay typically 10% from the measured ones, and within 25% four times in five, though small ones can be far off."}, "notes": ["The gradients are for atoms at rest. Vzz is the tensor's principal value of largest size. A coupling is the size of eQVzz/h, for the isotope's tabulated quadrupole moment Q (Stone, IAEA, INDC(NDS)-0833, 2021). A site's number counts its element's sites in the structure's order.", "Spin–orbit coupling is left out, which can move the gradients at and beside I. In our tests it moved some heavy elements' by next to nothing, and Bi's in Bi₂Se₃ by over half.", "Our tests had no ²H. Where water or a CH₃, NH₃ or NH₄ group turns, a measured coupling is an average, and can be far smaller.", "The remaining notes are on the crystal's structure and ground state.", "In a crystal of molecules, the gap in r²SCAN+rVV10 was typically 35 to 45% narrower than by G₀W₀ in our tests."], "values": {"sites": {"C1": {"Vzz_1e21_V_per_m2": 1.32, "asymmetry": 0.77}, "C2": {"Vzz_1e21_V_per_m2": 1.21, "asymmetry": 0.22}, "C3": {"Vzz_1e21_V_per_m2": 1.25, "asymmetry": 0.25}, "C4": {"Vzz_1e21_V_per_m2": 1.35, "asymmetry": 0.41}, "C5": {"Vzz_1e21_V_per_m2": 1.29, "asymmetry": 0.34}, "C6": {"Vzz_1e21_V_per_m2": 1.15, "asymmetry": 0.04}, "C7": {"Vzz_1e21_V_per_m2": 1.17, "asymmetry": 0.17}, "H1": {"Vzz_1e21_V_per_m2": 2.72, "asymmetry": 0.03, "isotope": "2H", "quadrupole_coupling_size_MHz": 0.188, "highest_NQR_line_MHz": 0.143}, "H2": {"Vzz_1e21_V_per_m2": 2.75, "asymmetry": 0.03, "isotope": "2H", "quadrupole_coupling_size_MHz": 0.19, "highest_NQR_line_MHz": 0.144}, "H3": {"Vzz_1e21_V_per_m2": 2.73, "asymmetry": 0.06, "isotope": "2H", "quadrupole_coupling_size_MHz": 0.189, "highest_NQR_line_MHz": 0.144}, "H4": {"Vzz_1e21_V_per_m2": 2.82, "asymmetry": 0.05, "isotope": "2H", "quadrupole_coupling_size_MHz": 0.195, "highest_NQR_line_MHz": 0.149}, "H5": {"Vzz_1e21_V_per_m2": 2.79, "asymmetry": 0.03, "isotope": "2H", "quadrupole_coupling_size_MHz": 0.193, "highest_NQR_line_MHz": 0.146}, "H6": {"Vzz_1e21_V_per_m2": 2.75, "asymmetry": 0.03, "isotope": "2H", "quadrupole_coupling_size_MHz": 0.19, "highest_NQR_line_MHz": 0.144}, "H7": {"Vzz_1e21_V_per_m2": 2.76, "asymmetry": 0.03, "isotope": "2H", "quadrupole_coupling_size_MHz": 0.191, "highest_NQR_line_MHz": 0.144}, "H8": {"Vzz_1e21_V_per_m2": 2.76, "asymmetry": 0.04, "isotope": "2H", "quadrupole_coupling_size_MHz": 0.191, "highest_NQR_line_MHz": 0.145}, "H9": {"Vzz_1e21_V_per_m2": 2.63, "asymmetry": 0.04, "isotope": "2H", "quadrupole_coupling_size_MHz": 0.182, "highest_NQR_line_MHz": 0.138}, "H10": {"Vzz_1e21_V_per_m2": 2.61, "asymmetry": 0.01, "isotope": "2H", "quadrupole_coupling_size_MHz": 0.181, "highest_NQR_line_MHz": 0.136}, "H11": {"Vzz_1e21_V_per_m2": 2.76, "asymmetry": 0.04, "isotope": "2H", "quadrupole_coupling_size_MHz": 0.191, "highest_NQR_line_MHz": 0.145}, "H12": {"Vzz_1e21_V_per_m2": 2.78, "asymmetry": 0.03, "isotope": "2H", "quadrupole_coupling_size_MHz": 0.192, "highest_NQR_line_MHz": 0.146}, "H13": {"Vzz_1e21_V_per_m2": 2.59, "asymmetry": 0.0, "isotope": "2H", "quadrupole_coupling_size_MHz": 0.179, "highest_NQR_line_MHz": 0.134}, "H14": {"Vzz_1e21_V_per_m2": 2.73, "asymmetry": 0.04, "isotope": "2H", "quadrupole_coupling_size_MHz": 0.188, "highest_NQR_line_MHz": 0.143}, "H15": {"Vzz_1e21_V_per_m2": 2.81, "asymmetry": 0.04, "isotope": "2H", "quadrupole_coupling_size_MHz": 0.194, "highest_NQR_line_MHz": 0.148}, "H16": {"Vzz_1e21_V_per_m2": 2.79, "asymmetry": 0.04, "isotope": "2H", "quadrupole_coupling_size_MHz": 0.193, "highest_NQR_line_MHz": 0.147}, "P": {"Vzz_1e21_V_per_m2": 3.66, "asymmetry": 0.56}, "Se": {"Vzz_1e21_V_per_m2": -45.7, "asymmetry": 0.7}, "I1": {"Vzz_1e21_V_per_m2": 140, "asymmetry": 0.09, "Vzz_axis": "along its bonds to I and Se", "isotope": "127I", "quadrupole_coupling_size_MHz": 2334, "highest_NQR_line_MHz": 699}, "I2": {"Vzz_1e21_V_per_m2": 72.3, "asymmetry": 0.09, "Vzz_axis": "towards a neighbouring I", "isotope": "127I", "quadrupole_coupling_size_MHz": 1204, "highest_NQR_line_MHz": 361}}}, "structure": {"cell": {"a": 7.75, "b": 9.34, "c": 9.34, "alpha": 105.73, "beta": 98.3, "gamma": 98.55}, "sites": [["C", "2i", 0.073, 0.0714, 0.0284], ["C", "2i", 0.1069, 0.4545, 0.1473], ["C", "2i", 0.1246, 0.9416, 0.3398], ["C", "2i", 0.2046, 0.1066, 0.3572], ["C", "2i", 0.2069, 0.3743, 0.2448], ["C", "2i", 0.2507, 0.4707, 0.411], ["C", "2i", 0.4021, 0.1256, 0.3502], ["H", "2i", 0.0189, 0.0779, 0.6659], ["H", "2i", 0.0156, 0.5224, 0.8145], ["H", "2i", 0.0579, 0.1466, 0.9581], ["H", "2i", 0.0743, 0.3905, 0.0272], ["H", "2i", 0.1291, 0.486, 0.4545], ["H", "2i", 0.1536, 0.8651, 0.2388], ["H", "2i", 0.1866, 0.912, 0.4378], ["H", "2i", 0.1928, 0.5622, 0.158], ["H", "2i", 0.2051, 0.0434, 0.0246], ["H", "2i", 0.1894, 0.1776, 0.4676], ["H", "2i", 0.3233, 0.5827, 0.4178], ["H", "2i", 0.3323, 0.4238, 0.485], ["H", "2i", 0.3298, 0.3545, 0.2038], ["H", "2i", 0.4234, 0.0531, 0.2436], ["H", "2i", 0.4645, 0.2424, 0.3644], ["H", "2i", 0.4701, 0.091, 0.4424], ["P", "2i", 0.0824, 0.1849, 0.2233], ["Se", "2i", 0.1798, 0.8128, 0.72], ["I", "2i", 0.3777, 0.7628, 0.9689], ["I", "2i", 0.3919, 0.2953, 0.7849]], "relaxed_in": "r²SCAN+rVV10", "starting_structure": "a measured one from the Crystallography Open Database"}, "ground_state": {"method": "r²SCAN+rVV10", "program": "dft", "energy_above_hull_meV_per_atom": 30, "magnetic_order": "none"}, "notes_on_the_results": {"notes": ["By Löwdin's projections, I1's p orbital along the axis of Vzz holds 1.07 electrons, and the two across it 1.96 each on average; I2's p orbital along the axis of Vzz holds 1.45 electrons, and the two across it 1.96 each on average. These counts move charge from anions to cations, so they compare only between sites with like neighbours, and to about 0.03 electron. In our tests such counts followed large changes of a gradient, but not always those of about 10%."]}, "run_times": {"this_property": ["r²SCAN+rVV10 single point with electric field gradients (54 atoms, 60 k-points): 41 s on 16 vCPUs (Intel Xeon).", "r²SCAN+rVV10 single point (54 atoms, 60 k-points): 36 s on 16 vCPUs (AMD EPYC).", "Together these used 21 vCPU-minutes."]}}